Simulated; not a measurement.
{"formula": "CsLaHgCl6", "space_group": "P-31c", "property": "electric field gradients and quadrupole couplings", "method": {"name": "r²SCAN+rVV10", "program": "dft", "known_error": "These runs use's own PAW data, which differ from the ground state's."}, "notes": ["The gradients are for atoms at rest. Vzz is the tensor's principal value of largest size. A coupling is the size of eQVzz/h, for the isotope's tabulated quadrupole moment Q (Stone, IAEA, INDC(NDS)-0833, 2021).", "Spin–orbit coupling is left out, which can move the gradients at and beside Hg. In our tests it moved some heavy elements' by next to nothing, and Bi's in Bi₂Se₃ by over half.", "We haven't compared a gradient at Hg with measurement, so the known error doesn't cover it.", "The remaining notes are on the crystal's structure and ground state.", "The gap of a halide in r²SCAN+rVV10 is typically 25 to 35% too narrow, by our tests."], "values": {"sites": {"Cs": {"Vzz_1e21_V_per_m2": -2.02, "asymmetry": 0.0, "isotope": "133Cs", "quadrupole_coupling_size_MHz": 0.167, "highest_NQR_line_MHz": 0.036}, "La": {"Vzz_1e21_V_per_m2": 0.156, "asymmetry": 0.0, "isotope": "139La", "quadrupole_coupling_size_MHz": 0.776, "highest_NQR_line_MHz": 0.166}, "Hg": {"Vzz_1e21_V_per_m2": -2.46, "asymmetry": 0.0, "Vzz_axis": "along c", "isotope": "201Hg", "quadrupole_coupling_size_MHz": 23.1, "highest_NQR_line_MHz": 11.5}, "Cl": {"Vzz_1e21_V_per_m2": 6.9, "asymmetry": 0.54, "isotope": "35Cl", "quadrupole_coupling_size_MHz": 13.6, "highest_NQR_line_MHz": 7.13}}}, "structure": {"cell": {"a": 7.12, "c": 14.842}, "sites": [["Cs", "2b", 0, 0, 0], ["La", "2c", "1/3", "2/3", 0.25], ["Hg", "2d", "2/3", "1/3", 0.25], ["Cl", "12i", 0.012, 0.3857, 0.6423]], "relaxed_in": "r²SCAN+rVV10", "starting_structure": "a calculated one from the Alexandria database"}, "ground_state": {"method": "r²SCAN+rVV10", "program": "dft", "energy_above_hull_meV_per_atom": 107, "magnetic_order": "none"}, "run_times": {"this_property": ["r²SCAN+rVV10 single point with electric field gradients (18 atoms, 75 k-points): 42 s on 4 vCPUs (Intel Xeon)."]}}